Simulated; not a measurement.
{"formula": "Pd2SnAs", "space_group": "P2_1/c", "property": "electric field gradients and quadrupole couplings", "method": {"name": "r²SCAN", "program": "dft", "known_error": "In our tests on 74 crystals, 83 quadrupole couplings of various elements lay typically 10% from the measured ones, and within 25% four times in five, though small ones can be far off."}, "notes": ["The gradients are for atoms at rest. Vzz is the tensor's principal value of largest size. A coupling is the size of eQVzz/h, for the isotope's tabulated quadrupole moment Q (Stone, IAEA, INDC(NDS)-0833, 2021). A site's number counts its element's sites in the structure's order.", "Spin–orbit coupling is left out, which can move the gradients at and beside Sn. In our tests it moved some heavy elements' by next to nothing, and Bi's in Bi₂Se₃ by over half."], "caution": "Some of these results are doubtful; see the notes after them.", "values": {"sites": {"Pd1": {"Vzz_1e21_V_per_m2": null}, "Pd2": {"Vzz_1e21_V_per_m2": null}, "Sn": {"Vzz_1e21_V_per_m2": -8.16, "asymmetry": 0.79}, "As": {"Vzz_1e21_V_per_m2": -7.24, "asymmetry": 0.72, "Vzz_axis": "at 17° to its shortest bond (to Pd)", "isotope": "75As", "quadrupole_coupling_size_MHz": 54.4, "highest_NQR_line_MHz": 29.5}}}, "structure": {"cell": {"a": 7.801, "b": 6.584, "c": 5.732, "beta": 89.99}, "sites": [["Pd", "4e", 0.1087, 0.204, 0.4954], ["Pd", "4e", 0.3508, 0.7206, 0.0108], ["Sn", "4e", 0.3793, 0.0992, 0.2161], ["As", "4e", 0.1232, 0.571, 0.2971]], "relaxed_in": "r²SCAN", "starting_structure": "a calculated one from the Alexandria database"}, "ground_state": {"method": "r²SCAN", "program": "dft", "energy_above_hull_meV_per_atom": 47, "magnetic_order": "none"}, "notes_on_the_results": {"notes": ["In 10²¹ V/m², Vzz comes out as −1.99 (asymmetry 0.69) at Pd1 and −4.67 (asymmetry 0.29) at Pd2. That isn't given as a value, since it's what is left of large parts that cancel, on which our codes have disagreed.", "By Löwdin's projections, As's p orbital along the axis of Vzz holds 1.22 electrons, and the two across it 1.13 each on average. These counts move charge from anions to cations, so they compare only between sites with like neighbours, and to about 0.03 electron. In our tests an imbalance of under 0.2 electron followed the gradient poorly.", "At Sn, a coarser mesh of k-points may change the gradient by up to a quarter, or by 0.04 × 10²¹ V/m² where it is small."]}, "run_times": {"this_property": ["r²SCAN single point with electric field gradients, 2 runs (16 atoms): 34 s (300 k-points) and 40 s (672 k-points) on 16 vCPUs.", "r²SCAN single point (16 atoms, 280 k-points): 28 s on 16 vCPUs (AMD EPYC).", "Together these used 27 vCPU-minutes."]}}